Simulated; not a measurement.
{"formula": "Ba3Ir(CN)3", "space_group": "P6_3/m", "property": "doping limits", "method": {"name": "r²SCAN supercells of the charged native defects, at one k-point, corrected for their size, and set against HSE06's band edges", "program": "VASP 6.6.1, with our DFT code for the band edges and the permittivity, and pydefect 0.10.1 for the correction", "known_error": "Where two crystals' limits differed by 0.75 eV or more, the one with the lower value had reached the higher measured carrier density in 26 of 26 p-type pairs, mostly against three oxides, and 36 of 47 n-type ones, and in wide gaps the limits can be too hopeful by 0.7 eV or more."}, "notes": ["A limit is the Fermi level at which the first of these native defects costs nothing, and says nothing of whether a dopant dissolves or is shallow."], "values": {"host_band_gap_eV": 1.14, "p_type_limit_above_valence_band_eV": -0.17, "n_type_limit_below_conduction_band_eV": null, "growth_for_these_limits": "the best for each doping", "are_only_lower_bounds": true}, "structure": {"cell": {"a": 9.267, "c": 5.793}, "sites": [["Ba", "6h", 0.3757, 0.0715, 0.25], ["Ir", "2c", "1/3", "2/3", 0.25], ["C", "6h", 0.1477, 0.6994, 0.25], ["N", "6h", 0.0303, 0.7262, 0.25]], "relaxed_in": "r²SCAN", "starting_structure": "a calculated one from the Materials Project"}, "ground_state": {"method": "r²SCAN", "program": "our DFT code", "energy_above_hull_meV_per_atom": 0, "magnetic_order": "none"}, "notes_on_the_results": {"notes": ["The limits are from vacancies of Ba, Ir, C and N; the vacancy of a whole CN group; interstitial Ba, Ir, C and N; the antisites Ba on Ir, Ba on C, Ba on N, Ir on Ba, Ir on C, Ir on N, C on Ba, C on Ir, C on N, N on Ba, N on Ir and N on C. Net charges are in brackets, with any spin. The elements' usual charges are no guide here, so each is taken with its electrons paired at growing charges of both signs, up to one that is too great for it, and beyond 4 only as far as its ions' full charges lead. One that involves only Ba keeps its usual charge, though. Unpaired electrons are tried where one of those states has a level for them. A listed state needn't be the defect's stable one anywhere in the gap, and at a high charge may include carriers that the host traps beside it. A defect that rebuilds its bonds in a way that wasn't calculated may cost less, which would make a limit too hopeful. No group was calculated as an interstitial. The supercell has 60 atoms, and its images lie 10.9 Å apart. There, at one mean-value k-point, away from Γ, VASP relaxed 205 defect structures with PBEsol, and then, with r²SCAN, each defect's best at each charge that it held. A relaxation stops, often at its first step in the second functional, once it is predicted to gain under 4 meV more in the first or 8 meV in the second, and that gain is counted. One that runs out of steps may have up to 50 meV left. The size correction (after Kumagai and Oba) uses a static permittivity of 11.6 to 14.3 by axis.", "Aligned by the mean electrostatic potential, HSE06's valence-band top lies 0.20 eV below r²SCAN's, and its conduction-band bottom 0.24 eV above r²SCAN's, whose gap is 0.69 eV with the supercell's settings. These values leave out spin–orbit coupling, which hardly changes the ground state's gap. The chemical potentials are bounded by the crystal's competing phases, calculated in our DFT code with r²SCAN at 0 K, and by N₂ at 1000 K and 1 bar, with free energies from CODATA and the NIST-JANAF tables. Any lower form of its own formula is ignored.", "p-type limit: −0.17 eV, counted from the valence-band top into the gap, and so inside the band. Only with the Fermi level there would interstitial Ba (2+) cost nothing. By HSE06's edges that is too near the edge to tell whether p-type doping is hindered. This is in the growth that favours p-type doping most, with chemical potentials, counted from the elements at 0 K, of −1.46 eV for Ba, 0.00 eV for Ir, 0.00 eV for C and −1.15 eV for N, in equilibrium with elemental C, elemental Ir and solid BaCN₂ from our own calculations. The limit depends on how stable solid BaCN₂ really is, for which only a predicted structure was used.", "In that growth, with the Fermi level at the valence-band top, the formation energies, in the order in which the donors would pin it, are 0.33 eV for interstitial Ba (2+), 1.80 eV for the C vacancy (2+), 2.74 eV for Ba on N (3+), 2.99 eV for Ba on N (2+, spin 1/2), 1.66 eV for N on C (+), 5.13 eV for Ir on Ba (3+), 1.73 eV for the C vacancy (+, spin 1/2), 1.88 eV for the CN vacancy (+, spin 1), 1.88 eV for the N vacancy (+), 5.69 eV for Ba on Ir (3+), 4.18 eV for C on Ba (2+), 5.87 eV for Ba on Ir (2+, spin 1/2), 3.31 eV for interstitial Ir (+), 3.42 eV for Ba on N (+), 3.80 eV for interstitial N (+), 4.07 eV for the Ir vacancy (+, spin 1), 4.17 eV for Ir on Ba (+) and 6.57 eV for Ba on Ir (+). Where a defect costs more at a greater charge, by these energies it never takes that charge with the Fermi level in the gap. For the Ir vacancy (3+), a lower form of Ba on Ir (3+), Ba on Ir (4+), C on Ir (+) and N on Ir (2+) there is only a rough estimate from PBEsol, by which each would pin the Fermi level later. Interstitial Ba (2+) has 6 N at 2.79 Å.", "n-type limit: not settled, since a calculation gave no energy for Ir on Ba (3−), which might pin first. The structures that did settle put it at −0.51 eV or more, counted from the conduction-band bottom into the gap. Only with the Fermi level at that value would the Ba vacancy (2−), the C vacancy (2−) and C on N (−) cost nothing. This is with chemical potentials, counted from the elements at 0 K, of −0.92 eV for Ba, −0.45 eV for Ir, −0.24 eV for C and −1.30 eV for N, in equilibrium with solid BaCN₂ from our own calculations. The limit depends on how stable solid BaCN₂ really is, for which only a predicted structure was used.", "In that growth, with the Fermi level at the conduction-band bottom, the formation energies, in the order in which the acceptors would pin it, are 1.02 eV for the Ba vacancy (2−), 1.02 eV for the C vacancy (2−), 0.51 eV for C on N (−), 1.59 eV for interstitial N (3−), 1.63 eV for C on N (3−), 1.29 eV for the CN vacancy (2−, spin 1/2), 1.30 eV for interstitial C (2−), 2.18 eV for the CN vacancy (3−), 2.18 eV for interstitial Ir (3−), 3.02 eV for interstitial Ir (4−, spin 1/2), 2.53 eV for N on C (3−), 3.91 eV for C on Ba (4−), 4.02 eV for interstitial C (4−), 2.08 eV for N on C (2−, spin 1/2), 4.22 eV for Ir on N (4−), 3.26 eV for Ir on C (3−), 1.11 eV for the C vacancy (−, spin 1/2), 3.38 eV for Ir on N (3−, spin 1/2), 1.15 eV for the CN vacancy (−), 3.65 eV for interstitial C (3−, spin 1/2), 2.69 eV for Ir on C (2−, spin 1/2), 2.76 eV for Ir on N (2−), 1.43 eV for interstitial C (−, spin 1/2), 4.45 eV for C on Ba (3−, spin 1/2), 4.92 eV for N on Ba (3−), 5.08 eV for C on Ir (3−, spin 1), 3.55 eV for Ir on Ba (2−, spin 1/2), 1.91 eV for N on C (−), 2.02 eV for the N vacancy (−), 2.28 eV for interstitial N (−), 4.58 eV for C on Ba (2−), 4.63 eV for N on Ba (2−, spin 1/2), 6.96 eV for Ba on Ir (3−), 2.65 eV for interstitial Ir (−), 2.68 eV for Ir on C (−), 2.76 eV for Ir on N (−, spin 1/2), 6.06 eV for Ba on Ir (2−, spin 1/2), 3.57 eV for Ba on N (−, spin 1), 3.92 eV for N on Ir (−, spin 1/2), 3.93 eV for Ir on Ba (−), 4.31 eV for C on Ir (−), 5.36 eV for N on Ba (−, spin 1) and 5.98 eV for Ba on Ir (−). Where a defect costs more at a greater charge, by these energies it never takes that charge with the Fermi level in the gap. Around the Ba vacancy (2−), its 4 nearest N (at first 2.75 to 3.20 Å away) move about 0.15 Å outwards, and its 4 nearest C (at first 2.98 to 3.18 Å away) move about 0.05 Å outwards.", "The C vacancy (4+), the C vacancy (3+), the N vacancy (3+), the N vacancy (2+), the CN vacancy (3+), the CN vacancy (2+), interstitial Ir (3+), interstitial Ir (2+), interstitial C (2+), interstitial C (+), interstitial N (3+), interstitial N (2+), Ba on C (2+), Ba on N (5+), Ba on N (4+), Ir on Ba (2+), Ir on C (+), Ir on N (2+), Ir on N (+), C on Ba (4+), C on Ba (3+), C on Ir (3+), C on Ir (2+), C on N (+), N on Ba (+), N on Ir (4+), N on Ir (3+), N on C (3+) and N on C (2+) are left out, since each doesn't hold that charge here, and takes electrons from the valence band or from distant atoms. The Ir vacancy (−), the C vacancy (4−), the C vacancy (3−), the N vacancy (3−), the N vacancy (2−), Ba on Ir (4−), Ba on C (2−), Ba on N (3−), Ba on N (2−), C on Ir (2−), C on N (2−), N on Ba (5−), N on Ba (4−), N on Ir (2−), N on C (5−) and N on C (4−) are left out, since each doesn't hold that charge here, and gives electrons to the conduction band or to distant atoms. The Ir vacancy (2+) and Ba on C (+) are left out, since each gave no energy, so a limit may in truth lie deeper in the gap. Whether a defect holds a charge was tested only in PBEsol or r²SCAN, so a state that is left out might be held with the Fermi level between r²SCAN's band edge and HSE06's. The p-type limit lies beyond r²SCAN's own band edge, so such a state could pin the Fermi level sooner. One of the runs for each of C on Ir (3+), C on Ba (3−, spin 1/2), N on Ir (−, spin 1/2) and N on C (5−) gave no usable energy, so a cheaper form may have been missed. A hole or an electron in a wide orbital that is made of a band's own states is taken to move with that band's edge from r²SCAN to HSE06. The formation energies above include that change, which is 0.20 eV for the CN vacancy (+, spin 1), 0.40 eV for interstitial Ir (+), 0.40 eV for interstitial N (+), 0.40 eV for Ir on Ba (+), 0.40 eV for Ir on Ba (3+), 0.48 eV for the CN vacancy (3−), 0.24 eV for interstitial Ir (4−, spin 1/2), 0.48 eV for Ba on Ir (3−), 0.48 eV for Ir on N (4−), 0.24 eV for Ir on N (3−, spin 1/2), 0.48 eV for C on Ir (3−, spin 1), 0.48 eV for C on N (3−) and 0.20 eV for N on Ba (−, spin 1).", "The remaining notes are on the crystal's structure and ground state.", "At its size, the gap in r²SCAN is typically 20 to 40% too narrow, by our tests, and can be under half the real one."]}, "run_times": {"this_property": ["Our DFT code, r²SCAN single point (20 atoms, 36 k-points): 18 s on 4 vCPUs (AMD EPYC).", "Our DFT code, HSE06 single point with band energies (20 atoms, 45 k-points, bands at 2 k-points): 2.6 min on 16 vCPUs (AMD EPYC).", "Our DFT code, HSE06 single point (20 atoms, 45 k-points): 1.8 min on 16 vCPUs (AMD EPYC).", "Our DFT code, r²SCAN single point with band energies (20 atoms, 80 k-points, bands at 4 k-points): 19 s on 4 vCPUs (AMD EPYC).", "Our DFT code, r²SCAN DFPT Γ-point phonons, permittivity and Born charges with their ground state (20 atoms, 96 k-points, further k-points of its own for the field's response): 99 s on 16 vCPUs (AMD EPYC).", "pydefect, finite-size charge corrections, 288 runs: 2 to 5 s each on 4 vCPUs, summing to 11 min.", "Its runs, timed or not, include those on the perfect crystal, and any on an element, but not those behind its hull of competing phases."]}}